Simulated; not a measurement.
{"formula": "Zr3Fe8Cu", "space_group": "R3m", "property": "electric field gradients and quadrupole couplings", "method": {"name": "r²SCAN", "program": "dft", "known_error": "In our tests on 74 crystals, none a known magnet or with a U, 83 quadrupole couplings lay typically 10% from the measured ones, but small ones can be far off, and in four salts with nearly degenerate d orbitals Fe's Mössbauer splittings were mostly 1.6 to 3 times too large."}, "notes": ["The gradients are for atoms at rest. Vzz is the tensor's principal value of largest size. A coupling is the size of eQVzz/h, for the isotope's tabulated quadrupole moment Q (Stone, IAEA, INDC(NDS)-0833, 2021). A site's number counts its element's sites in the structure's order.", "The gradients are those of the magnetic state, whose order, uneven filling of the orbitals or slight distortion can give a site a gradient or an asymmetry that the structure's symmetry forbids. Where it makes a site's atoms differ, the largest is given. An NQR line leaves out the hyperfine field of that order, which would split it.", "The remaining notes are on the crystal's structure and ground state.", "r²SCAN puts the magnetic metals Cr, Fe and Co too low in energy beside many of their compounds, so one that has been made can seem unstable, most of all where that element is among its competing phases.", "r²SCAN can give a metal moments that are too large, or that the real one lacks, and can choose the wrong order."], "values": {"sites": {"Zr1": {"Vzz_1e21_V_per_m2": 0.49, "asymmetry": 0.0, "isotope": "91Zr", "quadrupole_coupling_size_MHz": 2.07, "highest_NQR_line_MHz": 0.622}, "Zr2": {"Vzz_1e21_V_per_m2": -0.51, "asymmetry": 0.0, "isotope": "91Zr", "quadrupole_coupling_size_MHz": 2.17, "highest_NQR_line_MHz": 0.65}, "Zr3": {"Vzz_1e21_V_per_m2": 1.37, "asymmetry": 0.0, "isotope": "91Zr", "quadrupole_coupling_size_MHz": 5.83, "highest_NQR_line_MHz": 1.75}, "Fe1": {"Vzz_1e21_V_per_m2": -6.33, "asymmetry": 0.0}, "Fe2": {"Vzz_1e21_V_per_m2": -5.62, "asymmetry": 0.0}, "Fe3": {"Vzz_1e21_V_per_m2": -6.44, "asymmetry": 0.15}, "Fe4": {"Vzz_1e21_V_per_m2": -5.83, "asymmetry": 0.33}, "Cu": {"Vzz_1e21_V_per_m2": -0.32, "asymmetry": 0.0, "Vzz_axis": "along c (towards a neighbouring Zr)", "isotope": "63Cu", "quadrupole_coupling_size_MHz": 1.68, "highest_NQR_line_MHz": 0.84}}}, "structure": {"cell": {"a": 4.937, "c": 24.204}, "sites": [["Zr", "3a", 0, 0, 0], ["Zr", "3a", 0, 0, 0.1287], ["Zr", "3a", 0, 0, 0.5104], ["Fe", "3a", 0, 0, 0.3164], ["Fe", "3a", 0, 0, 0.8159], ["Fe", "9b", 0.1663, 0.8337, 0.3988], ["Fe", "9b", 0.1672, 0.8328, 0.9004], ["Cu", "3a", 0, 0, 0.6309]], "relaxed_in": "r²SCAN", "starting_structure": "a calculated one, made by putting other elements into a structure from the Materials Project or the Crystallography Open Database and relaxing it with the learned potential PET-OMat"}, "ground_state": {"method": "r²SCAN", "program": "dft", "energy_above_hull_meV_per_atom": 73, "magnetic_order": "ferrimagnetic"}, "notes_on_the_results": {"notes": ["By Löwdin's projections, Cu's d orbitals hold 9.69 electrons, and dxy + dx²−y² − (dxz + dyz)/2 − dz² is 0.00, with z along the axis of Vzz. These counts move charge from anions to cations, so they compare only between sites with like neighbours, and to about 0.03 electron. A positive imbalance makes Vzz more positive, but uneven p orbitals, which aren't counted, often outweigh it.", "At Zr1, Zr2, Zr3, Fe1, Fe2, Fe3 and Fe4, a coarser mesh of k-points may change the gradient by up to a quarter, or by 0.04 × 10²¹ V/m² where it is small."]}, "run_times": {"this_property": ["r²SCAN single point with electric field gradients, 2 runs (12 atoms, spin-polarised): 50 s (500 k-points) and 1.7 min (1,323 k-points) on 16 vCPUs.", "r²SCAN single point (12 atoms, 512 k-points, spin-polarised): 62 s on 16 vCPUs (AMD EPYC).", "Together these used 57 vCPU-minutes."]}}